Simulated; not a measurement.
{"formula": "Na2AuSbCl6", "space_group": "P1", "property": "Bader charges", "method": {"name": "r²SCAN+rVV10, with Bader's analysis of the density", "program": "our DFT code", "known_error": "In our tests on over 100 crystals, our DFT code's and VASP's mean charges of an element differed by 0.01 e in the median, and by about 0.3 e at most, in perchlorates, where our DFT code's match a calculation with all the electrons."}, "notes": ["Sites are numbered by element in the order of the structure's list, and are given only where an element's atoms differ by 0.05 e or more.", "A Bader charge is not an oxidation state: in a salt it's usually smaller, and in an alloy it also counts how the atoms share the space.", "Our own script averages the atoms' charges, and gives any maximum of the density on a bond between two like atoms of a non-metal or metalloid to those atoms.", "The values leave out spin–orbit coupling.", "The remaining notes are on the crystal's structure and ground state.", "In our tests on compounds of Rh, Ir, Pd, Pt or Au with oxygen or a halogen, the gap in r²SCAN+rVV10 was typically 30 to 50% narrower than HSE06's, which may itself be too wide.", "With spin–orbit coupling a gap in r²SCAN+rVV10 is usually too narrow, so it needn't be nearer the real one than the gap without."], "values": {"mean_charges_e": {"Na": 0.89, "Au": 0.34, "Sb": 1.67, "Cl": -0.63}, "charges_of_unlike_sites_e": {"Cl1": -0.68, "Cl2": -0.71, "Cl3": -0.55, "Cl4": -0.65, "Cl5": -0.57, "Cl6": -0.63}, "mean_basin_volumes_Å3": {"Na": 9.4, "Au": 28.9, "Sb": 19.1, "Cl": 32.4}}, "structure": {"cell": {"a": 6.779, "b": 6.949, "c": 7.496, "alpha": 116.33, "beta": 88.87, "gamma": 120.83}, "sites": [["Na", "1a", 0, 0, 0], ["Na", "1a", 0.4943, 0.0282, 0.5429], ["Au", "1a", 0.608, 0.3977, 0.2826], ["Sb", "1a", 0.2042, 0.3932, 0.5858], ["Cl", "1a", 0.0908, 0.9218, 0.3314], ["Cl", "1a", 0.289, 0.8617, 0.809], ["Cl", "1a", 0.3847, 0.5475, 0.2557], ["Cl", "1a", 0.5654, 0.5063, 0.8025], ["Cl", "1a", 0.7737, 0.1846, 0.2922], ["Cl", "1a", 0.9379, 0.2326, 0.7874]], "relaxed_in": "r²SCAN+rVV10", "starting_structure": "a calculated one from the Alexandria database"}, "ground_state": {"method": "r²SCAN+rVV10", "program": "our DFT code", "energy_above_hull_meV_per_atom": 68, "magnetic_order": "none"}, "run_times": {"this_property": ["Our DFT code, r²SCAN+rVV10 single point with Bader charges (10 atoms, 168 k-points): 13 s on 16 vCPUs (AMD EPYC)."]}}